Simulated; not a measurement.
{"formula": "Y3AuAl3", "space_group": "C2/m", "property": "plasma frequency and Fermi velocity", "method": {"name": "r²SCAN", "program": "The DFT code and BoltzTraP2 26.3.1", "known_error": "In our tests on 28 metals, its plasma frequencies missed the measured ones by 13% in the median and were mostly too high, most of all in the magnets Fe and FeSn, at 1.7 and 2.6 times the measured."}, "notes": ["BoltzTraP2 interpolated the bands from 1564 irreducible k-points. The sums over the Fermi surface are at 300 K, without spin–orbit coupling. The plasma frequency is Drude's, unscreened. All electrons are taken to have one mean free path λ, which isn't calculated. Correlations that make electrons heavier are left out.", "These are the figures of the magnetic order that is given, and can change much with that order."], "caution": "The crystal's structure or ground state is in some doubt; see the notes after the results.", "values": {"plasma_frequency_eV": 2.54, "rms_fermi_velocity_1e5_m_per_s": 3.04, "resistivity_times_mean_free_path_1e-16_ohm_m2": 25.3, "lowest_plasma_frequency_eV": 1.85, "highest_plasma_frequency_eV": 3.17, "resistivity_times_mean_free_path_along_best_axis_1e-16_ohm_m2": 17.6, "resistivity_times_mean_free_path_along_worst_axis_1e-16_ohm_m2": 42.9, "spin_polarisation_of_current_percent": 5}, "structure": {"cell": {"a": 10.886, "b": 4.441, "c": 14.469, "beta": 110.05}, "sites": [["Y", "4i", 0.0293, 0, 0.3796], ["Y", "4i", 0.1035, 0, 0.9226], ["Y", "4i", 0.2421, 0, 0.2273], ["Au", "4i", 0.2514, 0, 0.6085], ["Al", "4i", 0.3626, 0, 0.4613], ["Al", "4i", 0.3922, 0, 0.9239], ["Al", "4i", 0.4637, 0, 0.7667]], "relaxed_in": "r²SCAN", "starting_structure": "a calculated one from the Alexandria database"}, "ground_state": {"method": "r²SCAN", "program": "dft", "energy_above_hull_meV_per_atom": 26, "magnetic_order": "ferromagnetic", "kind_of_order_is_decided_in_this_method": false}, "notes_on_the_results": {"notes": ["The plasma frequency is 3.17 eV along b, 2.44 at 3° from a and 1.85 at 3° from the normal to the ab plane, with a root mean square of 2.54.", "The resistivity times λ is 17.6 × 10⁻¹⁶ Ω m² along b, 25.9 at 5° from a and 42.9 at 5° from the normal to the ab plane, with a harmonic mean of 25.3.", "The mean plasma frequency is 1.85 eV for the majority spin and 1.75 eV for the minority spin, which add in squares. In these sums the two spins have 0.38 and 0.25 states per eV and atom, with root-mean-square velocities of 2.83 and 3.34 × 10⁵ m/s. With one relaxation time, the current's spin polarisation is 5%, in favour of the majority spin.", "The remaining notes are on the crystal's structure and ground state.", "The magnetic order is undecided, since the lowest states are too close to rank with confidence. DFT often gives a metal weak moments that the real one lacks, so this one's may not be real."]}, "run_times": {"this_property": ["r²SCAN single point with band energies, 9 runs (14 atoms, 288 k-points, spin-polarised): from 33 s (bands at 82 k-points) to 87 s (bands at 320 k-points) on 16 vCPUs (AMD EPYC), summing to 9.2 min.", "BoltzTraP2, band interpolation and Boltzmann transport, 4 runs (14 atoms): from 4 s (21 bands, 198 irreducible k-points) to 15 s (21 bands, 1,564 irreducible k-points) on 4 vCPUs (AMD EPYC), summing to 28 s.", "Together these used 2.5 vCPU-hours."]}}